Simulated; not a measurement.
{"formula": "Na2Cu(C10H4O8)2·10H2O", "space_group": "C2/m", "property": "a calculation that gave no result", "of": {"calculation": "magnetocrystalline anisotropy", "settings": {"functional": "r2SCAN", "self-consistent": false}}, "method": {"name": "magnetocrystalline anisotropy, for the crystal as relaxed in r²SCAN+rVV10", "program": "dft"}, "notes": ["The remaining notes are on the crystal's structure and ground state.", "r²SCAN binds monovalent Cu in oxides too weakly against divalent Cu and the metal, by about 0.1 eV for each Cu atom in our test against measurement. So it makes Cu₂O unstable against CuO and Cu, though the real one is stable.", "Without a U, the gap in r²SCAN+rVV10 of a compound with moments on an open d shell can be several times too narrow.", "r²SCAN+rVV10 can choose the wrong magnetic order, or give one to a crystal that really has none."], "caution": "The crystal's structure or ground state is in some doubt; see the notes after the results.", "structure": {"cell": {"a": 7, "b": 20.275, "c": 10.28, "beta": 103.08}, "sites": [["Na", "4i", 0.3178, 0, 0.3288], ["Cu", "2a", 0, 0, 0], ["H", "4h", 0, 0.1271, 0.5], ["H", "4h", 0, 0.3671, 0.5], ["H", "8j", 0.0741, 0.3757, 0.0683], ["H", "8j", 0.0811, 0.1262, 0.0664], ["H", "8j", 0.0945, 0.0386, 0.7604], ["H", "8j", 0.1452, 0.4611, 0.949], ["H", "8j", 0.1915, 0.2481, 0.1625], ["H", "8j", 0.2214, 0.4618, 0.3985], ["C", "4h", 0, 0.1804, 0.5], ["C", "4h", 0, 0.3139, 0.5], ["C", "8j", 0.1052, 0.718, 0.6137], ["C", "8j", 0.1067, 0.2123, 0.6132], ["C", "8j", 0.2058, 0.3294, 0.7214], ["C", "8j", 0.2134, 0.1657, 0.7208], ["O", "4g", 0, 0.0974, 0], ["O", "4g", 0, 0.4057, 0], ["O", "4i", 0.0218, 0, 0.7789], ["O", "4i", 0.2861, 0, 0.0778], ["O", "4i", 0.3312, 0, 0.5643], ["O", "8j", 0.1935, 0.1937, 0.1655], ["O", "8j", 0.1901, 0.3111, 0.1682], ["O", "8j", 0.1929, 0.3888, 0.7013], ["O", "8j", 0.2046, 0.1056, 0.6972]], "relaxed_in": "r²SCAN+rVV10", "starting_structure": "a measured one from the Crystallography Open Database"}, "ground_state": {"method": "r²SCAN+rVV10", "program": "dft", "energy_above_hull_meV_per_atom": 95, "magnetic_order": "ferromagnetic", "kind_of_order_is_decided_in_this_method": false}, "notes_on_the_results": {"notes": ["The anisotropy is not settled, since second variation couldn't be solved, and self-consistent runs alone aren't made for an order of so low a symmetry. The finest k-mesh has 20 points, with a smearing of 0.05 eV.", "The remaining notes are on the crystal's structure and ground state.", "Its volume ends 6% smaller than in the measured structure from which it began. The calculation leaves out thermal and zero-point expansion.", "The magnetic order is undecided, since the lowest states are too close to rank with confidence."]}, "run_times": {"this_calculation": ["r²SCAN single point with force-theorem magnetic anisotropy, stopped by an error (77 atoms, 20 k-points, spin-polarised): 4.3 min on 16 vCPUs (AMD EPYC).", "r²SCAN single point (77 atoms, 20 k-points, spin-polarised): 55 s on 16 vCPUs (AMD EPYC).", "pymatgen, Ewald sums of magnetic dipoles: 2 s on 4 vCPUs (Intel Xeon).", "Together these used 84 vCPU-minutes."]}}